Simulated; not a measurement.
{"title": "HF splitting its H–F bond, from starts over TiF₃ and O, on bare anatase TiO₂(001) (after 3 HF)", "sort": "a cation's further halogenation", "process": "chemical etching, by neutral molecules or atoms in a vacuum, with no ions, light or solvent", "equation": "*TiF₃ + HF(g) → *TiF₃–F + H (on 1 OH)", "notation": "A star marks an atom that is bound to the rest of the solid, a dot a dangling bond, and (g) one molecule or atom in the gas. A cation is written with every halogen that touches it, shared ones included, and without its other anions, so that isn't its valence.", "surface": "bare anatase TiO₂(001). The surface had already been through *Ti + *O + HF(g) → *Ti–F + *O–H. Then came *TiF + *O + HF(g) → *TiF–F + *O–H. Then came *TiF₂ + *O + HF(g) → *TiF₂–F + *O–H. Each earlier step gave the lowest such product that a search found, whatever its barrier.", "molecules": ["HF, hydrogen fluoride"], "series": [{"series": "A molecule parts over two of the surface's atoms (the etchant: HF; the proton's relay: none; the earlier steps: 3 × HF on one cation; the atoms to which its halves are drawn: a cation and O)", "what_changes": "the surface and its site", "here": "bare anatase TiO₂(001); Ti and O"}, {"series": "A molecule parts over two of the surface's atoms (the etchant: HF; the proton's relay: none; the surface: bare anatase TiO₂(001); the atoms to which its halves are drawn: Ti and O; the earlier steps' gas: HF)", "what_changes": "the number of earlier steps on that atom", "here": "3"}, {"series": "A molecule parts over two of the surface's atoms (the etchant: HX; the proton's relay: none; the surface: bare anatase TiO₂(001); the earlier steps: 3 × HX on one Ti; the atoms to which its halves are drawn: Ti and O)", "what_changes": "the halogen X", "here": "F"}], "method": {"slab": "The slab was cut from the bulk crystal, with 4 trilayers, of which the lowest 2 are held. Its back is bare and relaxed. For this record DFT relaxed all but the 54 held atoms of the slab's 114 (Ti₃₆H₃O₇₂F₃), in a periodic cell of 11.33 by 11.33 Å at 90° (1.28 nm²) that is 25 Å high.", "dft": "Plane-wave PAW DFT, with a cutoff of 570 eV (around which the plane waves fade out), a 2×2 mesh of k-points shifted from Γ by 0.5 and 0.5 of a step, Gaussian smearing of 0.01 eV and a dipole correction. Each gas is one molecule in a box, at the same cutoff. Structures were converged on r²SCAN+rVV10's own forces, to 0.03 eV/Å unless a doubt says otherwise, by our optimiser, in which a learned potential only chooses the next point. Each energy is then a single point with a search for lower electronic states, magnetic ones included. The values in HSE06-D3(BJ), rev-vdW-DF2, RPBE and ωB97M-V are such single points on r²SCAN+rVV10's structures, and not those methods' own minima or saddles. RPBE has no dispersion term, so can put a state that dispersion binds, as it does a large adsorbed molecule, far too high.", "search": "Paths were searched with the potential PET-MAD (PET-MAD-S 1.6, learned from r²SCAN without spin), with D3(BJ) added. From 2 choices of reacting atoms it relaxed 126 poses with the bonds half made, tried to climb from 7 of them to saddles, and drove the bonds from 26 other starts, and found 13 paths, repeats included. 5 of the lowest paths were then tried in DFT. The record gives one that runs downhill from the gas if there is one, and otherwise the lowest, preferring those without side reactions. Each saddle has a negative curvature in DFT, and was followed down on both sides. A lower path, or another reaction altogether, may exist. Any barrier between the gas and the path's start wasn't searched for in DFT. Beside those counts, a second search from 24 new starts, with another learned potential, offered DFT two further paths.", "zero_point_terms": "They are harmonic, from the vibrations of 13 atoms at and around the reacting bonds, with all the others held.", "warnings": "The optimiser's points go through the program's interface for dynamics, which can warn of a trajectory's energy whenever the search jumps to an unrelated structure. A real change of electronic state at a given structure shows against its single point, and is then listed as a doubt."}, "known_errors": ["This sort of step hasn't been checked against measurements. Where 17 saddles from the same search were set against experiments, mostly for small molecules on silicon and metals, r²SCAN+rVV10's energy from the gas was off by 0.38 eV on average (70% of their mean size), and too low in 16.", "In a random 44 steps with a whole barrier, a harder search from another seed moved that by a mean 0.04 eV (3%), and lowered no highest saddle by over 0.05 eV, but in two it found only a barrier 0.3 or 0.5 eV (5 or 48%) higher. Of eight with a partial or stray path, it lowered one by 1.05 eV (75% of those barriers' mean). Of 11 with no barrier, it gave a saddle in one. ", "Energies are electronic ones, extrapolated to no smearing, with no zero-point, thermal or entropy terms and no spin–orbit coupling. They hold for this slab and coverage, and the slab's size wasn't varied for this case.", "A surface that earlier steps prepared may not be in its lowest form. "], "doubts": ["This slab is the plain cut, which leaves out any reconstruction of the real clean face. An adsorbate can open its strained Ti–O–Ti bridges."], "reacting_bonds": {"mechanism_searched": "The molecule's F goes to Ti. Its H is drawn towards O, but may end elsewhere.", "site_and_mechanism": "over two bonded atoms", "bonds_to_form": ["Ti91–F115"], "bonds_to_break": ["F115–H116"], "pairs_that_the_search_drew_together": ["O88–H116"], "bonds_free_to_break_or_stay": ["Ti91–O88"]}, "outcome": "One saddle was found on the path.", "values": [{"quantity": "barrier", "definition": "The energy of the saddle less that of the adsorbed complex. The path itself starts 0.17 eV above the latter, and no barrier between those two was calculated.", "eV": {"r²SCAN+rVV10": 0.21, "HSE06-D3(BJ)": 0.25, "rev-vdW-DF2": 0.19, "RPBE": 0.19, "ωB97M-V": 0.23}, "agreement": "The slab's 4 methods with dispersion span 0.06 eV, or 29% of r²SCAN+rVV10's value.", "zero_point_term_to_add_eV": {"r²SCAN+rVV10": 0.0}}, {"quantity": "saddle's energy from the gas", "definition": "The energy of the saddle less that of the reactants apart. It's negative where the saddle lies below the gas's level.", "eV": {"r²SCAN+rVV10": -0.52, "HSE06-D3(BJ)": -0.37, "rev-vdW-DF2": -0.38, "RPBE": 0.03, "ωB97M-V": -0.42}, "agreement": "The slab's 4 methods with dispersion agree on the sign, and span 0.15 eV, or 29% of r²SCAN+rVV10's value.", "zero_point_term_to_add_eV": {"r²SCAN+rVV10": 0.08}}, {"quantity": "reverse barrier", "definition": "The energy of the saddle less that of the path's end.", "eV": {"r²SCAN+rVV10": 0.31, "HSE06-D3(BJ)": 0.23, "rev-vdW-DF2": 0.27, "RPBE": 0.18, "ωB97M-V": 0.27}, "agreement": "The slab's 4 methods with dispersion span 0.08 eV, or 26% of r²SCAN+rVV10's value.", "zero_point_term_to_add_eV": {"r²SCAN+rVV10": -0.04}}, {"quantity": "adsorption energy", "definition": "The energy of the adsorbed complex less that of the reactants apart. It's negative where the gas binds, before it reacts. Only places near the reacting sites were searched.", "eV": {"HSE06-D3(BJ)": -0.62, "rev-vdW-DF2": -0.57, "RPBE": -0.16, "ωB97M-V": -0.65}, "zero_point_term_to_add_eV": {"r²SCAN+rVV10": 0.08}}, {"quantity": "reaction energy", "definition": "The energy of the path's end less that of the reactants apart. It's negative where the step releases energy. The product is the minimum in which this path ends, and may not be the lowest.", "eV": {"r²SCAN+rVV10": -0.83, "HSE06-D3(BJ)": -0.6, "rev-vdW-DF2": -0.64, "RPBE": -0.15, "ωB97M-V": -0.69}, "agreement": "The slab's 4 methods with dispersion agree on the sign, and span 0.23 eV, or 28% of r²SCAN+rVV10's value. RPBE, without dispersion, has the same sign as r²SCAN+rVV10.", "zero_point_term_to_add_eV": {"r²SCAN+rVV10": 0.12}}], "rate_constants": {"about": "log₁₀ of rates in s⁻¹ over one saddle at one site, by harmonic transition-state theory. Each takes its method's energies, and r²SCAN+rVV10's quantum vibrations of the atoms that the zero-point terms cover, with those under 50 cm⁻¹ raised to that. The spread is that of the methods with dispersion. It isn't the whole error, since tunnelling, other paths, anharmonic motion and the other atoms' entropy are left out. None is given where a barrier is too low for the theory, or from a molecule that the method binds by under 3kT. They haven't been checked against measurements, and aren't rates of growth or etching.", "tables": [{"of": "From the gas over the saddle. It's for a free site and an ideal gas at 1 Torr, and holds while adsorbed molecules mostly desorb again. None is given where they would mostly fill the site.", "rates": [{"celsius": 600, "log10_per_second": {"r²SCAN+rVV10": 4.9, "HSE06-D3(BJ)": 4.0, "rev-vdW-DF2": 4.1, "RPBE": 1.8, "ωB97M-V": 4.4}, "spread_in_decades": 0.9}]}, {"of": "From the adsorbed complex over the saddle. The molecule can desorb instead, so this doesn't rank gases by how readily they react.", "rates": [{"celsius": 25, "log10_per_second": {"r²SCAN+rVV10": 9.0, "HSE06-D3(BJ)": 8.3, "rev-vdW-DF2": 9.4, "RPBE": 9.3, "ωB97M-V": 8.6}, "spread_in_decades": 1.1}, {"celsius": 250, "log10_per_second": {"r²SCAN+rVV10": 10.5, "HSE06-D3(BJ)": 10.1, "rev-vdW-DF2": 10.7, "RPBE": null, "ωB97M-V": 10.3}, "spread_in_decades": 0.6}, {"celsius": 600, "log10_per_second": {"r²SCAN+rVV10": 11.3, "HSE06-D3(BJ)": 11.1, "rev-vdW-DF2": 11.4, "RPBE": null, "ωB97M-V": 11.2}, "spread_in_decades": 0.3}]}, {"of": "Backwards from the path's end over the saddle.", "rates": [{"celsius": 25, "log10_per_second": {"r²SCAN+rVV10": 8.2, "HSE06-D3(BJ)": 9.5, "rev-vdW-DF2": 9.0, "RPBE": 10.4, "ωB97M-V": 8.8}, "spread_in_decades": 1.3}, {"celsius": 250, "log10_per_second": {"r²SCAN+rVV10": 10.3, "HSE06-D3(BJ)": 11.0, "rev-vdW-DF2": 10.7, "RPBE": 11.5, "ωB97M-V": 10.6}, "spread_in_decades": 0.7}, {"celsius": 600, "log10_per_second": {"r²SCAN+rVV10": 11.4, "HSE06-D3(BJ)": 11.8, "rev-vdW-DF2": 11.6, "RPBE": 12.1, "ωB97M-V": 11.6}, "spread_in_decades": 0.4}]}]}, "states": {"about": "All of these are r²SCAN+rVV10's, unless a key names another method. An atom's number is its place in the cell, and a bonded neighbour is any atom within about 1.3 times the sum of the covalent radii, which at a saddle can be a mere contact. Energies count from the surface before the step, with any arriving gas far away. An imaginary wavenumber is from DFT's curvature along a direction that the optimiser's model gave, so its size is a lower limit. Stiff vibrations are the harmonic ones above 1300 cm⁻¹, of the atoms around the reacting bonds alone. A slab's gap and edges are those of the whole thin slab at its k-points, surface states and underside included, so they aren't the material's own. Those points omit Γ, so they can overstate even the slab's gap, and serve only to compare states. Where a molecule has no bound empty level, its LUMO is a state of its box. The dipole is the whole cell's, and is positive where its positive end is on top.", "in_order": [{"state": "the surface before the step", "is": "a minimum", "lengths_Å": {"Ti91–O88": 1.9}, "stiff_vibrations_per_cm": [3587], "bonded_neighbours_Å": {"O88": "Ti91 1.90, Ti70 1.97, Ti97 1.99", "Ti91": "F111 1.77, F109 1.87, F113 1.87, O82 1.90, O88 1.90, O73 2.22"}, "bader_charges_e": {"O88": -1.19, "Ti91": 2.45}, "gap_eV": {"r²SCAN+rVV10": 2.64, "HSE06-D3(BJ)": 3.8}, "band_edges_from_the_vacuum_eV": {"r²SCAN+rVV10": {"highest_filled": -7.22, "lowest_empty": -4.57}, "HSE06-D3(BJ)": {"highest_filled": -7.97, "lowest_empty": -4.17}}, "dipole_e_Å": -0.26}, {"state": "the arriving gas", "is": "a molecule of HF", "lengths_Å": {"F115–H116": 0.92}, "stiff_vibrations_per_cm": [4095], "bonded_neighbours_Å": {"F115": "H116 0.92", "H116": "F115 0.92"}, "bader_charges_e": {"F115": -0.72, "H116": 0.72}, "homo_lumo_gap_eV": {"r²SCAN+rVV10": 9.73, "HSE06-D3(BJ)": 10.74}}, {"state": "the adsorbed complex", "is": "a minimum off the path, the lowest that was found with the gas whole, which may lie at another site", "lengths_Å": {"F115–H116": 0.97, "F115–Ti97": 2.19, "H116–F111": 1.53}, "stiff_vibrations_per_cm": [3164, 3564], "bonded_neighbours_Å": {"Ti97": "O106 1.73, O85 1.95, O88 2.00, O79 2.01, O107 2.21, F115 2.19", "F111": "Ti91 1.85", "F115": "H116 0.97, Ti97 2.19", "H116": "F115 0.97"}, "bader_charges_e": {"Ti97": 2.32, "F111": -0.69, "F115": -0.76, "H116": 0.76, "sum over the atoms from the gas": 0.0}, "gap_eV": {"r²SCAN+rVV10": 2.64, "HSE06-D3(BJ)": 3.79}, "dipole_e_Å": -0.21, "other_bonds_since_the_reactants": "Ti97–F115 formed"}, {"state": "the path's start", "is": "a minimum", "energy_eV": -0.56, "lengths_Å": {"Ti91–F115": 3.47, "F115–H116": 0.96, "O88–H116": 3.8, "Ti91–O88": 1.91}}, {"state": "the saddle", "is": "a saddle", "energy_eV": -0.52, "lengths_Å": {"Ti91–F115": 2.69, "F115–H116": 0.98, "O88–H116": 3.41, "Ti91–O88": 1.91}, "angles_deg": {"H116–F115–Ti91": 102, "O88–Ti91–F115": 74}, "imaginary_wavenumber_per_cm": 68, "stiff_vibrations_per_cm": [2875, 3603], "bonded_neighbours_Å": {"O88": "Ti91 1.91, Ti70 1.98, Ti97 1.99", "Ti91": "F111 1.78, F113 1.88, F109 1.88, O88 1.91, O82 1.93, O73 2.29", "F115": "H116 0.98", "H116": "F115 0.98"}, "bader_charges_e": {"O88": -1.18, "Ti91": 2.46, "F115": -0.78, "sum over the atoms from the gas": -0.05}, "gap_eV": {"r²SCAN+rVV10": 2.65, "HSE06-D3(BJ)": 3.8}, "dipole_e_Å": -0.27}, {"state": "the path's end", "is": "a minimum", "energy_eV": -0.83, "lengths_Å": {"Ti91–F115": 1.89, "F115–H116": 1.58, "O88–H116": 3.64, "Ti91–O88": 1.99}, "stiff_vibrations_per_cm": [1403, 3095, 3631], "bonded_neighbours_Å": {"O88": "Ti70 1.93, Ti97 1.96, Ti91 1.99", "Ti91": "F111 1.83, F115 1.89, F109 1.91, F113 1.94, O88 1.99, O82 2.01, O73 2.47", "F115": "Ti91 1.89", "H116": "O100 1.00"}, "bader_charges_e": {"O88": -1.17, "Ti91": 2.47, "F115": -0.69, "H116": 0.68, "sum over the atoms from the gas": -0.01}, "gap_eV": {"r²SCAN+rVV10": 2.65, "HSE06-D3(BJ)": 3.8}, "dipole_e_Å": -0.1, "other_bonds_since_the_reactants": "O100–H116 formed"}]}, "structures": {"about": "Positions in Å of the reacting groups and the atoms that hold them, with the vacuum along +z. The minima and saddles are r²SCAN+rVV10's. The slab is periodic in its plane, so two bonded atoms may be printed a cell apart.", "the path's start": "Ti70 9.34 1.89 11.25; O73 11.32 1.52 11.54; O82 13.16 1.94 13.20; O88 9.49 1.92 13.22; Ti91 11.33 1.93 13.74; Ti97 7.55 1.76 13.64; O100 11.20 -1.68 15.61; F109 11.30 3.75 13.27; F111 11.44 2.31 15.46; F113 11.35 0.06 13.81; F115 9.64 0.22 16.24; H116 10.26 -0.48 16.06", "the saddle": "Ti70 9.35 1.90 11.26; O73 11.32 1.55 11.54; O82 13.16 1.95 13.19; O88 9.50 1.92 13.23; Ti91 11.33 1.92 13.79; Ti97 7.56 1.75 13.64; O100 11.10 -1.53 15.56; F109 11.29 3.74 13.27; F111 11.74 2.44 15.44; F113 11.44 0.06 13.66; F115 9.94 0.66 15.72; H116 10.37 -0.22 15.74", "the path's end": "Ti70 9.36 1.91 11.28; O73 11.31 1.58 11.52; O82 13.16 1.93 13.19; O88 9.47 1.95 13.20; Ti91 11.31 1.92 13.97; Ti97 7.56 1.76 13.63; O100 11.09 -1.37 15.56; F109 11.23 3.73 13.36; F111 12.15 2.66 15.40; F113 11.49 0.04 13.52; F115 10.38 1.09 15.39; H116 10.75 -0.43 15.63"}, "run_times": ["search for the lowest product with the learned potential PET-MAD and D3(BJ), 4 runs (110 to 116 atoms): 377 to 590 s each on 16 vCPUs (AMD EPYC, Intel Xeon).", "r²SCAN+rVV10 relaxation, with the learned potential PET-MAD choosing the steps, 17 runs (108 to 116 atoms): 71 to 556 s each on 16 vCPUs (AMD EPYC, AMD EPYC 9755, Intel Xeon).", "r²SCAN+rVV10 single point, with a search for lower electronic states, 20 runs (108 to 116 atoms): 203 to 768 s each on 16 vCPUs (AMD EPYC, AMD EPYC 9755, Intel Xeon, Intel Xeon 6975P-C, Intel Xeon Platinum 8259CL).", "r²SCAN+rVV10 relaxation of a molecule in the DFT code, with the learned potential PET-MAD choosing the steps (2 atoms): 11 s on 8 vCPUs (AMD EPYC).", "r²SCAN+rVV10 single point of a molecule in the DFT code, with a search for lower electronic states (2 atoms): 17 s on 8 vCPUs (AMD EPYC).", "relaxations with the learned potential PET-MAD and D3(BJ) (114 atoms): 610 s on 8 vCPUs (AMD EPYC).", "search for the step's paths with the learned potential PET-MAD and D3(BJ) (116 atoms): 7,702 s on 16 vCPUs (AMD EPYC).", "starts for a second search with the learned potential PET-MAD and D3(BJ) (116 atoms): 331 s on 8 vCPUs (AMD EPYC).", "searches for saddles and their ends with a learned potential, and not DFT (116 atoms): 165 s on one shared H100.", "single points on a second search's paths with the learned potential PET-MAD and D3(BJ) (116 atoms): 102 s on 4 vCPUs (Intel Xeon).", "r²SCAN+rVV10 search for saddles and their ends in the DFT code, with the learned potential PET-MAD choosing the steps (116 atoms): 2,462 s on 16 vCPUs (Intel Xeon).", "rev-vdW-DF2 single point, with a search for lower electronic states, 2 runs (114 to 116 atoms): 128 to 275 s each on 16 vCPUs (AMD EPYC, Intel Xeon).", "RPBE single point, with a search for lower electronic states, 2 runs (114 to 116 atoms): 101 to 142 s each on 16 vCPUs (AMD EPYC, Intel Xeon).", "HSE06-D3(BJ) single point, with a search for lower electronic states, 2 runs (114 to 116 atoms): 34 s each on one H100.", "ωB97M-V single point, with a search for lower electronic states, 2 runs (114 to 116 atoms): 97 to 101 s each on one H100.", "rev-vdW-DF2 single point of a molecule in the DFT code, with a search for lower electronic states (2 atoms): 9 s on 8 vCPUs (AMD EPYC).", "RPBE single point of a molecule in the DFT code, with a search for lower electronic states (2 atoms): 6 s on 8 vCPUs (AMD EPYC).", "HSE06-D3(BJ) single point of a molecule in the DFT code, with a search for lower electronic states (2 atoms): 12 s on 8 vCPUs (AMD EPYC).", "ωB97M-V single point of a molecule in the DFT code, with a search for lower electronic states (2 atoms): 30 s on 8 vCPUs (AMD EPYC).", "rev-vdW-DF2 single points on 3 structures in the DFT code, with a search for lower electronic states (116 atoms): 363 s on 16 vCPUs (AMD EPYC).", "RPBE single points on 3 structures in the DFT code, with a search for lower electronic states (116 atoms): 359 s on 16 vCPUs (AMD EPYC).", "HSE06-D3(BJ) single points on 3 structures in the DFT code, with a search for lower electronic states (116 atoms): 129 s on one H100.", "ωB97M-V single points on 3 structures in the DFT code, with a search for lower electronic states (116 atoms): 291 s on one H100.", "r²SCAN+rVV10 force constants by finite differences in the DFT code, 4 runs (114 to 116 atoms): 2,505 to 3,357 s each on 16 vCPUs (AMD EPYC 9755).", "r²SCAN+rVV10 force constants by finite differences in the DFT code (2 atoms): 25 s on 8 vCPUs (AMD EPYC)."]}